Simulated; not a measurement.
{"material": "amorphous SiO₂/largely crystalline HfO₂ with an oxide layer of 75% Ge and 25% Ba", "family": "dipole layers between amorphous silica and largely crystalline hafnia", "design": {"dopant": "Ba", "codopant": "Ge", "share": 75}, "added_cations_1e14_per_cm2": {"Ba": 1.81, "Ge": 5.44}, "method": "Learned potentials made this structure. NEP89 quenched the two films, and PET-MAD relaxed them, and then, with every mass set to 25 u, melted the middle of the stack at 5000 K, held it at 3200 K for 4.5 ps, cooled it to 1400 K in 9 ps and then to 100 K, and relaxed it. r²SCAN at 500 eV (PAW, Γ point, dipole correction) then relaxed it for up to 12 steps, towards 0.12 eV/Å. Atoms tagged 0 stayed where the potentials put them, and those tagged 2 moved as one body. The undoped stacks' and crystalline oxides' values were calculated beforehand in the DFT code, with the same PAW files. A threshold shift is the vacuum step of a blank, which is the same stack with a layer of HfO₂, less this stack's.", "check_against_measurements": "This method missed its check: for six elements, differences between mean shifts were 0.32 V off, where 0.25 was allowed and predicting no change gives 0.44. That supports a large change's direction, and not its size. The other quantities are unchecked. No measured shift was compared for Ba. No measured shift was compared for Ge.", "limits": "There is no silicon channel, gate metal or fixed charge, and the layer was put at the interface by hand. The potentials have no explicit long-range electrostatics. PET-MAD's energies favour large dipoles more than r²SCAN's do, so it probably exaggerates differences between layers. The slab's free faces can set its gap. The melt's height is fixed by an assumed volume for each oxide, which the added thickness mostly repeats.", "note": "This is one small glass. Its step scatters from glass to glass by 0.6 to 1.2 V, depending on the layer, so only the mean of many is a prediction. A state's shares are as the DFT code divides it among the atoms, and another division would give other shares.", "zero_of_the_shifts": "The blank only adds HfO₂ to HfO₂, which should shift nothing, yet its vacuum step lies 0.26 ± 0.05 V from that of the stack with no layer, for an unknown cause. So the zero of these shifts is unsure by about that much, and those from the blank were mostly more negative than the measured ones.", "threshold_shift_of_all_cells_V": {"mean": -0.513, "standard_error": 0.077, "cells": 126, "mean_from_the_stack_with_no_layer": -0.243}, "r2SCAN": {"vacuum_step_hafnia_less_silica_eV": -2.033, "slab_gap_eV": 2.873, "highest_filled_state_shares": {"O": 0.95, "Si": 0.01, "Hf": 0.0, "Ba": 0.0, "Ge": 0.04}, "lowest_empty_state_shares": {"O": 0.53, "Si": 0.0, "Hf": 0.13, "Ba": 0.0, "Ge": 0.34}, "threshold_shift_V": 0.106, "largest_force_left_eV_per_angstrom": 0.084, "dopants": {"Ba": {"effective_coordination_number": 5.1, "oxygen_bond_angstrom": 2.681, "share_of_its_oxygens_on_Si": 0.33, "share_of_its_oxygens_on_Hf": 0.56}, "Ge": {"effective_coordination_number": 3.88, "oxygen_bond_angstrom": 1.756, "share_of_its_oxygens_on_Si": 0.4, "share_of_its_oxygens_on_Hf": 0.4}}, "Si_O_Si_bridges": 42, "oxygens_on_one_Si": 12, "O_O_bonds": 0}, "structure_from_the_learned_potentials": {"cell_angstrom": [10.5, 10.5, 29.0], "elements": "O O O O Si O O Si Si Si O O Si O O O O Si Si O O O O O Si Si O Si O O O O O Si Si Si O Si Si Si Si O O O O O O Si O O O O O O O O O O Si Si Si O O Si O O Si O O O Si O O O O O Hf O O Hf O O O O Hf O O O O O O O Hf O Hf O Hf O O Hf O O Hf Hf Hf Hf O Hf Hf O O Hf O O Hf O O O O O O Hf Hf O Hf O O O O O Hf Hf Hf O O Hf O Hf O O Hf O O O O O O Ba O O Ge Ge Ge O Ge O O Ge Ge O Ba O O O O O", "tags": "1011010000011000100100010110010101111111100011011001010111101110100100012111122221221221111122111222111211122112121221212111211212122222122112221111111111111111111111", "positions_angstrom": [[2.457, 6.097, 10.401], [8.428, 9.501, 7.28], [1.336, 2.731, 9.326], [6.038, 4.327, 16.427], [6.46, 1.243, 5.803], [0.897, 5.868, 12.95], [7.334, 5.438, 5.52], [0.918, 10.482, 6.318], [5.293, 10.36, 8.048], [8.407, 6.592, 5.979], [3.147, 2.494, 5.886], [1.254, 3.48, 11.929], [8.553, 9.784, 10.384], [2.041, 4.934, 5.857], [6.105, 4.55, 7.77], [6.341, 0.931, 7.396], [4.778, 10.446, 9.625], [0.314, 2.493, 8.13], [7.405, 8.448, 7.975], [2.268, 9.579, 9.723], [0.814, 1.424, 7.04], [8.409, 8.034, 5.148], [5.873, 8.886, 7.587], [4.827, 5.48, 9.707], [0.693, 5.272, 6.724], [5.12, 2.993, 11.542], [7.153, 5.735, 11.69], [3.574, 0.929, 5.932], [9.287, 2.164, 8.523], [5.177, 2.926, 9.872], [3.861, 0.274, 7.407], [4.737, 1.51, 12.035], [2.281, 0.068, 5.42], [0.822, 9.197, 9.121], [3.879, 5.627, 10.997], [1.175, 2.278, 10.875], [5.597, 5.506, 14.23], [1.048, 6.222, 9.59], [8.81, 2.055, 10.06], [0.243, 4.783, 12.039], [3.375, 10.47, 10.514], [7.872, 6.982, 7.471], [10.147, 10.115, 5.369], [5.003, 0.852, 5.134], [7.711, 9.967, 14.693], [0.536, 7.744, 9.784], [0.218, 3.897, 7.389], [7.792, 4.236, 11.735], [2.427, 1.263, 10.966], [9.927, 5.966, 5.953], [1.153, 6.205, 7.952], [4.604, 10.003, 14.421], [7.592, 0.254, 5.143], [5.939, 9.311, 18.464], [3.555, 4.084, 7.897], [7.854, 0.76, 10.262], [6.666, 7.983, 13.241], [9.216, 4.298, 12.504], [1.799, 1.082, 15.426], [6.264, 4.364, 6.138], [3.592, 9.404, 15.598], [10.031, 9.987, 9.687], [0.046, 5.259, 10.417], [4.898, 4.13, 8.811], [10.122, 1.78, 11.012], [6.743, 2.852, 5.689], [3.355, 4.049, 6.272], [4.027, 4.196, 11.8], [0.94, 9.397, 7.522], [4.732, 4.597, 5.583], [8.635, 9.6, 5.671], [7.655, 8.689, 9.565], [4.649, 9.57, 22.051], [0.384, 9.36, 18.579], [3.372, 9.606, 18.435], [5.865, 0.768, 16.698], [10.068, 4.475, 18.43], [7.418, 0.824, 23.811], [2.12, 9.568, 21.845], [0.878, 2.57, 23.433], [7.417, 7.826, 23.822], [4.72, 8.586, 16.466], [7.417, 4.319, 23.817], [4.974, 4.324, 23.859], [4.694, 0.713, 18.232], [4.974, 7.818, 23.862], [4.653, 2.572, 22.046], [8.338, 7.819, 20.102], [8.661, 0.748, 20.176], [8.587, 4.435, 20.196], [3.875, 2.582, 18.259], [8.098, 3.479, 10.331], [6.122, 2.571, 23.44], [9.896, 9.57, 22.054], [4.53, 4.494, 18.23], [4.445, 6.771, 12.0], [7.562, 2.595, 19.708], [4.976, 0.823, 23.862], [7.369, 6.079, 21.862], [6.121, 9.57, 23.443], [5.656, 7.399, 20.144], [0.302, 5.002, 16.382], [9.986, 0.607, 17.999], [0.872, 6.071, 23.436], [2.205, 2.648, 19.689], [1.909, 9.798, 19.746], [0.885, 1.146, 19.406], [3.534, 7.82, 22.331], [6.117, 6.071, 23.443], [2.865, 7.845, 20.162], [0.323, 6.324, 18.782], [8.782, 7.822, 22.344], [9.034, 2.561, 18.26], [7.367, 9.572, 21.858], [7.18, 6.112, 19.74], [4.651, 6.072, 22.043], [10.23, 4.324, 23.864], [6.532, 3.342, 12.286], [2.171, 7.824, 23.809], [1.425, 3.402, 17.891], [9.898, 6.074, 22.05], [1.928, 5.951, 19.802], [7.463, 9.631, 19.696], [3.295, 0.884, 20.225], [3.537, 4.322, 22.328], [8.304, 9.938, 17.745], [6.19, 1.12, 19.533], [2.124, 2.573, 21.845], [3.269, 6.132, 18.273], [2.171, 4.317, 23.802], [4.444, 7.849, 18.624], [3.539, 0.821, 22.328], [8.785, 4.323, 22.343], [10.231, 0.822, 23.862], [9.9, 2.574, 22.05], [0.876, 9.568, 23.435], [3.415, 4.382, 20.116], [8.788, 0.822, 22.34], [2.171, 0.818, 23.799], [3.058, 0.4, 16.278], [6.705, 9.531, 16.317], [2.121, 6.077, 21.849], [10.228, 7.819, 23.866], [7.373, 2.576, 21.856], [9.664, 8.038, 14.066], [1.698, 2.682, 15.201], [5.792, 6.304, 17.97], [0.034, 7.69, 16.408], [2.313, 8.546, 15.24], [3.472, 4.568, 16.166], [3.869, 0.585, 13.251], [5.996, 6.477, 12.793], [8.234, 8.771, 13.52], [6.166, 4.138, 19.38], [6.965, 5.911, 16.673], [4.538, 2.55, 14.402], [8.256, 5.549, 17.855], [1.732, 4.029, 16.257], [4.87, 4.069, 14.998], [0.437, 0.638, 16.228], [1.391, 8.244, 12.743], [7.386, 7.43, 16.01], [2.164, 0.636, 13.868], [8.73, 9.369, 11.916], [3.602, 9.795, 11.976], [0.808, 4.177, 20.089]]}, "structure_after_r2SCAN": {"cell_angstrom": [10.5, 10.5, 29.0], "elements": "O O O O Si O O Si Si Si O O Si O O O O Si Si O O O O O Si Si O Si O O O O O Si Si Si O Si Si Si Si O O O O O O Si O O O O O O O O O O Si Si Si O O Si O O Si O O O Si O O O O O Hf O O Hf O O O O Hf O O O O O O O Hf O Hf O Hf O O Hf O O Hf Hf Hf Hf O Hf Hf O O Hf O O Hf O O O O O O Hf Hf O Hf O O O O O Hf Hf Hf O O Hf O Hf O O Hf O O O O O O Ba O O Ge Ge Ge O Ge O O Ge Ge O Ba O O O O O", "tags": "1011010000011000100100010110010101111111100011011001010111101110100100012111122221221221111122111222111211122112121221212111211212122222122112221111111111111111111111", "positions_angstrom": [[2.514, 6.258, 10.41], [8.428, 9.501, 7.28], [1.344, 2.713, 9.324], [6.372, 4.788, 16.476], [6.46, 1.243, 5.803], [0.988, 5.842, 12.955], [7.334, 5.438, 5.52], [0.918, 10.482, 6.318], [5.293, 10.36, 8.048], [8.407, 6.592, 5.979], [3.147, 2.494, 5.886], [1.3, 3.446, 11.937], [8.593, 9.818, 10.357], [2.041, 4.934, 5.857], [6.105, 4.55, 7.77], [6.341, 0.931, 7.396], [4.78, 10.458, 9.622], [0.314, 2.493, 8.13], [7.405, 8.448, 7.975], [2.276, 9.514, 9.715], [0.814, 1.424, 7.04], [8.409, 8.034, 5.148], [5.873, 8.886, 7.587], [4.841, 5.526, 9.649], [0.693, 5.272, 6.724], [5.121, 3.134, 11.603], [7.292, 5.86, 11.628], [3.574, 0.929, 5.932], [9.287, 2.164, 8.523], [5.154, 2.982, 9.929], [3.861, 0.274, 7.407], [4.716, 1.676, 12.13], [2.281, 0.068, 5.42], [0.81, 9.19, 9.109], [3.955, 5.76, 10.962], [1.18, 2.262, 10.87], [5.808, 5.901, 14.23], [1.09, 6.258, 9.591], [8.812, 2.078, 10.061], [0.315, 4.769, 12.04], [3.36, 10.447, 10.461], [7.872, 6.982, 7.471], [10.147, 10.115, 5.369], [5.003, 0.852, 5.134], [7.934, 10.208, 14.616], [0.483, 7.749, 9.774], [0.218, 3.897, 7.389], [7.853, 4.327, 11.698], [2.418, 1.218, 10.945], [9.927, 5.966, 5.953], [1.153, 6.205, 7.952], [4.762, 10.155, 14.356], [7.592, 0.254, 5.143], [6.306, 9.754, 18.475], [3.555, 4.084, 7.897], [7.859, 0.78, 10.266], [6.847, 8.197, 13.152], [9.27, 4.341, 12.484], [2.073, 1.37, 15.435], [6.264, 4.364, 6.138], [3.855, 9.641, 15.642], [10.047, 10.04, 9.623], [0.151, 5.24, 10.42], [4.898, 4.13, 8.811], [10.122, 1.797, 11.015], [6.743, 2.852, 5.689], [3.355, 4.049, 6.272], [4.052, 4.363, 11.82], [0.94, 9.397, 7.522], [4.732, 4.597, 5.583], [8.635, 9.6, 5.671], [7.679, 8.71, 9.566], [5.077, 9.994, 22.078], [0.764, 9.764, 18.662], [3.755, 10.028, 18.461], [6.188, 1.134, 16.652], [10.486, 4.862, 18.448], [7.846, 1.248, 23.838], [2.548, 9.992, 21.872], [1.306, 2.994, 23.46], [7.845, 8.25, 23.85], [5.058, 8.937, 16.515], [7.845, 4.743, 23.844], [5.402, 4.748, 23.886], [5.092, 1.12, 18.234], [5.402, 8.242, 23.889], [5.081, 2.996, 22.073], [8.788, 8.237, 20.122], [9.059, 1.135, 20.197], [9.011, 4.862, 20.23], [4.277, 2.994, 18.282], [8.133, 3.52, 10.317], [6.551, 2.995, 23.467], [10.324, 9.994, 22.081], [4.939, 4.903, 18.257], [4.606, 6.925, 11.896], [7.957, 3.025, 19.744], [5.404, 1.247, 23.889], [7.797, 6.503, 21.889], [6.549, 9.994, 23.47], [6.134, 7.923, 20.201], [0.689, 5.349, 16.427], [10.35, 1.007, 18.104], [1.3, 6.495, 23.463], [2.622, 3.047, 19.703], [2.314, 10.217, 19.785], [1.286, 1.542, 19.495], [3.963, 8.244, 22.358], [6.545, 6.495, 23.47], [3.299, 8.262, 20.203], [0.744, 6.72, 18.803], [9.21, 8.246, 22.371], [9.418, 2.974, 18.313], [7.795, 9.996, 21.885], [7.613, 6.55, 19.78], [5.08, 6.496, 22.07], [10.658, 4.748, 23.891], [6.563, 3.501, 12.262], [2.599, 8.248, 23.836], [1.767, 3.678, 17.9], [10.326, 6.498, 22.077], [2.344, 6.368, 19.828], [7.833, 10.018, 19.718], [3.722, 1.301, 20.257], [3.966, 4.746, 22.355], [8.676, 10.326, 17.767], [6.604, 1.549, 19.511], [2.552, 2.997, 21.872], [3.701, 6.544, 18.323], [2.599, 4.741, 23.829], [4.853, 8.277, 18.68], [3.968, 1.245, 22.355], [9.214, 4.747, 22.37], [10.659, 1.246, 23.889], [10.328, 2.998, 22.077], [1.304, 9.992, 23.462], [3.83, 4.788, 20.149], [9.216, 1.246, 22.367], [2.599, 1.242, 23.826], [3.34, 0.668, 16.242], [7.052, 9.904, 16.327], [2.55, 6.501, 21.876], [10.657, 8.243, 23.894], [7.801, 3.0, 21.883], [9.836, 8.209, 14.1], [2.063, 2.976, 15.212], [6.221, 6.734, 18.073], [0.266, 8.089, 16.504], [2.586, 8.739, 15.348], [3.79, 4.942, 16.232], [3.896, 0.568, 13.162], [6.168, 6.695, 12.695], [8.42, 8.942, 13.5], [6.581, 4.552, 19.413], [7.336, 6.312, 16.732], [4.901, 2.96, 14.446], [8.666, 5.971, 17.879], [2.089, 4.328, 16.27], [5.179, 4.466, 15.037], [0.732, 0.998, 16.301], [1.523, 8.192, 12.804], [7.713, 7.83, 16.056], [2.28, 0.832, 13.882], [8.917, 9.435, 11.872], [3.65, 9.799, 11.931], [1.241, 4.586, 20.091]]}, "run_times": ["melt and quench of 2 cells with the learned potential PET-MAD, 64 runs (166 atoms): 2,185 to 6,612 s each on 4 vCPUs (AMD EPYC, Intel Xeon).", "r²SCAN relaxation, 128 runs (166 atoms): 106 to 1,053 s each on 16 vCPUs (AMD EPYC, Intel Xeon).", "HSE06 single point, 4 runs (166 atoms): 388 to 528 s each on 16 vCPUs (AMD EPYC)."]}